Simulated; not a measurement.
{"formula": "RbCuSe4", "space_group": "P2_12_12_1", "property": "orbital make-up of the electronic states", "method": {"name": "r²SCAN+rVV10, with Löwdin's projections of the states", "program": "our DFT code", "known_error": "In our tests on 61 crystals, our DFT code and VASP agreed within 0.05 eV on a centre and 1 point on a share nine times in ten, but another choice of orbitals often changes a share by 10 to 60% of itself, and typically moves a centre by 0.1 eV, or by 0.3 for an early metal's d and 0.7 for a metal's p."}, "notes": ["Our DFT code projects the states on free atoms' orbitals, made orthogonal by Löwdin's method, and our own script averages over energy, so counts and shares are approximate.", "A shell's centre is the mean energy of the middle 80% of its filled states, over all its element's atoms, and its marks are the means around their 10% and 90% points. Its count includes its share of the bonds, so a formally empty shell has one too.", "Energies are from the valence-band top, and states are counted down to −12 eV, or −17 for Rb 4p and Se 4p. A shell may have gaps between its marks, so its centre is a mean and needn't be a level. Weight in a distant band can pull a mark far out, and the centre too.", "The shares of the highest filled and the lowest empty state are means over any states that are degenerate with them. Those within 0.3 eV can differ, since a flatter band nearby can outweigh that state.", "The rest of the states lies in shells that aren't named, such as most elements' outer s, or in no orbital, as between the atoms. Most metals' empty p shells aren't projected on, so their neighbours' counts and shares take in part of that weight.", "These states are calculated without spin–orbit coupling, which would split Rb 4p and Se 4p.", "The remaining notes are on the crystal's structure and ground state.", "r²SCAN+rVV10 puts Cu's and Ag's filled d levels too high, so such a compound's gap is typically 0.6 to 1.1 eV too narrow, and can close."], "structure": {"cell": {"a": 5.505, "b": 8.757, "c": 13.198}, "sites": [["Rb", "4a", 0.177, 0.0567, 0.3368], ["Cu", "4a", 0.0282, 0.1394, 0.0675], ["Se", "4a", 0.083, 0.5855, 0.928], ["Se", "4a", 0.142, 0.6905, 0.5986], ["Se", "4a", 0.1567, 0.3597, 0.8285], ["Se", "4a", 0.1605, 0.8817, 0.1003]], "relaxed_in": "r²SCAN+rVV10", "starting_structure": "a calculated one from the Materials Project"}, "values": {"filled_shells": {"Rb 4p": {"electrons_per_atom": 6.0, "centre_eV": -10.87, "lower_mark_eV": -11.1, "upper_mark_eV": -10.7}, "Cu 3d": {"electrons_per_atom": 9.7, "centre_eV": -1.82, "lower_mark_eV": -3.2, "upper_mark_eV": -0.5}, "Se 4p": {"electrons_per_atom": 4.4, "centre_eV": -3.11, "lower_mark_eV": -6.4, "upper_mark_eV": -0.5}}, "shares_within_0.3_eV_of_the_valence_band_top_percent": {"Se 4p": 66, "Cu 3d": 30, "the rest": 5}, "shares_within_0.3_eV_of_the_conduction_band_bottom_percent": {"Se 4p": 78, "Cu 3d": 7, "the rest": 15}, "shares_of_the_highest_filled_state_percent": {"Se 4p": 68, "Cu 3d": 28, "the rest": 4}, "shares_of_the_lowest_empty_state_percent": {"Se 4p": 75, "Cu 3d": 9, "the rest": 16}}, "ground_state": {"method": "r²SCAN+rVV10", "program": "our DFT code", "energy_above_hull_meV_per_atom": 0, "magnetic_order": "none"}, "notes_on_the_results": {"notes": ["The highest energy at which Rb 4p holds most of the states is −10.63 eV, and the next band begins 4.40 eV above that."]}, "run_times": {"this_property": ["Our DFT code, r²SCAN+rVV10 single point with density of states (24 atoms, 45 k-points, 350-point k-mesh for the density of states): 3.1 min on 16 vCPUs (AMD EPYC)."]}}